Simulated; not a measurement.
{"formula": "Cs2NaYbI6", "space_group": "Fm-3m", "property": "electric field gradients and quadrupole couplings", "method": {"name": "r²SCAN+rVV10", "program": "dft", "known_error": "In our tests on 74 crystals, none a known magnet or with a U, 83 quadrupole couplings lay typically 10% from the measured ones, but small ones can be far off, and in four salts with nearly degenerate d orbitals Fe's Mössbauer splittings were mostly 1.6 to 3 times too large."}, "notes": ["The gradients are for atoms at rest. Vzz is the tensor's principal value of largest size. A coupling is the size of eQVzz/h, for the isotope's tabulated quadrupole moment Q (Stone, IAEA, INDC(NDS)-0833, 2021).", "Spin–orbit coupling is left out, which can move the gradients at and beside Yb and I. In our tests it moved some heavy elements' by next to nothing, and Bi's in Bi₂Se₃ by over half.", "The gradients are those of the magnetic state, whose order, uneven filling of the orbitals or slight distortion can give a site a gradient or an asymmetry that the structure's symmetry forbids. Where it makes a site's atoms differ, the largest is given. An NQR line leaves out the hyperfine field of that order, which would split it.", "The remaining notes are on the crystal's structure and ground state.", "r²SCAN binds trivalent Yb too weakly, by about 0.6 eV for each Yb atom beyond its usual error, and divalent YbCl₂ by 0.4, in our tests against measurement. It also puts Yb's filled 4f levels too high, which narrows the gap of a compound of divalent Yb or closes it.", "r²SCAN+rVV10 can give a metal moments that are too large, or that the real one lacks, and can choose the wrong order."], "caution": "Some of these results are doubtful; see the notes after them.", "values": {"sites": {"Cs": {"Vzz_1e21_V_per_m2": -0.22, "asymmetry": 0.0, "isotope": "133Cs", "quadrupole_coupling_size_MHz": 0.018, "highest_NQR_line_MHz": 0.004}, "Na": {"Vzz_1e21_V_per_m2": 0.02}, "Yb": {"Vzz_1e21_V_per_m2": null}, "I": {"Vzz_1e21_V_per_m2": 13.2, "asymmetry": 0.22, "Vzz_axis": "along its bonds to Na and Yb", "isotope": "127I", "quadrupole_coupling_size_MHz": 219, "highest_NQR_line_MHz": 65.0}}}, "structure": {"cell": {"a": 12.057}, "sites": [["Cs", "8c", 0.25, 0.25, 0.25], ["Na", "4a", 0, 0, 0], ["Yb", "4b", 0.5, 0.5, 0.5], ["I", "24e", 0.2532, 0, 0]], "relaxed_in": "r²SCAN+rVV10", "starting_structure": "a guess, made by putting other elements into another crystal's structure, and relaxing or resizing it with learned potentials"}, "ground_state": {"method": "r²SCAN+rVV10", "program": "dft", "energy_above_hull_meV_per_atom": 15, "magnetic_order": "ferromagnetic", "kind_of_order_is_decided_in_this_method": false}, "notes_on_the_results": {"notes": ["In 10²¹ V/m², Vzz comes out as −1.22 (asymmetry 0.00) at Yb. That isn't given as a value, since the f shell may be partly filled, and this calculation can't be relied on for which of its orbitals are filled.", "By Löwdin's projections, I's p orbital along the axis of Vzz holds 1.76 electrons, and the two across it 1.81 each on average. These counts move charge from anions to cations, so they compare only between sites with like neighbours, and to about 0.03 electron. In our tests an imbalance of under 0.2 electron followed the gradient poorly.", "At Cs and Na, a coarser mesh of k-points may change the gradient by up to a quarter, or by 0.04 × 10²¹ V/m² where it is small.", "At Na the asymmetry comes out as 0.00, and 23Na's coupling and highest NQR line as 0.045 and 0.022 MHz. Only Vzz is given as a value, and it shows only that the gradient is near zero, since in a metal so small a one may be mostly the k-mesh's noise.", "The remaining notes are on the crystal's structure and ground state.", "The magnetic order is undecided, since the lowest states are too close to rank with confidence. The spins lie 8.5 Å or more apart and hardly couple, so they would be paramagnetic at all but the lowest temperatures.", "A distortion to a lower symmetry strains the crystal by up to 1.2%, which is averaged out in the structure that is given.", "With an open 4f shell on Yb, the crystal may really have a gap: in our tests r²SCAN left none in NaYbS₂, to which HSE06 gave 2.2 eV."]}, "run_times": {"this_property": ["r²SCAN+rVV10 single point with electric field gradients, 2 runs (10 atoms, spin-polarised): 99 s (448 k-points) and 4.5 min (1,024 k-points) on 16 vCPUs (Intel Xeon).", "r²SCAN+rVV10 single point (10 atoms, 6×6×6 k-mesh, spin-polarised): 86 s on 16 vCPUs (Intel Xeon).", "Together these used 2.0 vCPU-hours."]}}